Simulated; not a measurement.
{"formula": "Mg4Pt15Sb", "space_group": "P4/mmm", "property": "vacancy", "of": {"defect": "Mg vacancy", "site": ["Mg", "2g", 0, 0, 0.4013], "charge": 0}, "method": {"name": "r²SCAN supercell, relaxed in a fixed cell", "program": "dft", "known_error": "In 25 pure metals the vacancy's energy was 0.3 eV from the measured one on average and up to 1.1 eV off; no alloy or metallic compound was checked, and of magnetic compounds only two oxides, whose O vacancies were 0.3 and 0.9 eV too high."}, "notes": ["It is in a supercell of 100 atoms that repeats every 8.8 Å.", "In the compound the chemical potential of Mg is at most its element's, and wherever it is lower, the vacancy costs less by as much.", "An element's sites are numbered in the order in which the structure lists them.", "The values leave out spin–orbit coupling."], "values": {"formation_energy_with_its_atom_put_in_its_element_eV": 3.31, "the_same_with_no_atom_moved_eV": 3.42, "element_as": "hcp Mg (space group P6_3/mmc)", "change_of_net_moment_muB": 0.0}, "structure": {"cell": {"a": 3.945, "c": 19.829}, "sites": [["Mg", "2g", 0, 0, 0.2056], ["Mg", "2g", 0, 0, 0.4013], ["Pt", "1c", 0.5, 0.5, 0], ["Pt", "2e", 0, 0.5, 0.5], ["Pt", "2h", 0.5, 0.5, 0.2041], ["Pt", "2h", 0.5, 0.5, 0.4013], ["Pt", "4i", 0, 0.5, 0.1058], ["Pt", "4i", 0, 0.5, 0.303], ["Sb", "1a", 0, 0, 0]], "relaxed_in": "r²SCAN", "starting_structure": "a calculated one from the Alexandria database"}, "ground_state": {"method": "r²SCAN", "program": "dft", "energy_above_hull_meV_per_atom": 16, "magnetic_order": "none"}, "notes_on_the_results": {"notes": ["Of the sites that DFT relaxed, the cheapest is Mg2.", "Relaxing moves the nearest atoms: 12 Pt by 0.05 Å inwards.", "A learned potential (PET-OMat) gave DFT its first guesses, and found no other low minimum by pushing the atoms around this vacancy. Also relaxed: Mg1, 0.02 eV higher (its largest move is Pt's 0.07 Å)."]}, "run_times": {"this_property": ["The learned potential PET-OMat, relaxations of a supercell with a vacancy (99 atoms, 2 defect positions): 67 s on 16 vCPUs (AMD EPYC).", "r²SCAN relaxation in a fixed cell, 3 runs (12 k-points, 4 steps): from 1.9 min (100 atoms) to 2.8 min (99 atoms) on 16 vCPUs, summing to 7.0 min.", "r²SCAN single point, 9 runs: from 1.8 min (99 atoms, 12 k-points) to 23 min (99 atoms, 112 k-points) on 16 vCPUs, summing to 63 min.", "r²SCAN single point (20 atoms, 60 k-points): 60 s on 4 vCPUs (Intel Xeon).", "Together these used 19 vCPU-hours.", "Its runs, timed or not, include those on the perfect crystal, but not any shared ones behind its element's energy."]}}